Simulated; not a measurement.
{"formula": "CaIrO4", "space_group": "P2_1", "property": "surface energy and work function", "of": {"face": "(1 0 0)", "termination": "O, with O at 0.64 Å and CaIr at 1.17 Å beneath it as cut"}, "method": {"name": "r²SCAN on a slab", "program": "dft", "known_error": "In our r²SCAN tests on four faces of Fe and Ni, work functions were 0.25 to 1.0 eV too low, and Fe's mean surface energy matched measurement; other magnets' are untested."}, "notes": ["The slab was started in the crystal's magnetic order, and no other was tried at the face.", "The surface stress is rough: in our test on one face of a metal, it went from 0.8 to 1.9 N/m with the mesh and the thickness.", "The moments are sizes, for each element's outermost atoms, however deep those lie. Each is within a sphere whose radius is about 0.4 of its atom's shortest bond, so a change in that bond at the face changes the value by that alone.", "The cut breaks 7.1 Ca–O (2.32 Å) and 7.1 Ir–O (1.95 Å) bonds per nm², for the two new faces together.", "The slab is bare and stoichiometric. A learned potential (PET-OMat) chose its cut and starting positions, from which r²SCAN relaxed it. A reconstruction may have been missed, and no other thickness was tried.", "The values leave out spin–orbit coupling.", "The remaining notes are on the crystal's structure and ground state.", "Without a U, r²SCAN can turn an insulating oxide or halide with moments into a metal.", "The magnetic orders were compared without spin–orbit coupling, which is strong on Ir, and can change which is lowest.", "r²SCAN can give a metal moments that are too large, or that the real one lacks, and can choose the wrong order."], "caution": "Some of these results are doubtful; see the notes after them.", "structure": {"cell": {"a": 5.324, "b": 4.898, "c": 5.753, "beta": 101.96}, "sites": [["Ca", "2a", 0.2466, 0, 0.0677], ["Ir", "2a", 0.2475, 0.5602, 0.5005], ["O", "2a", 0.0219, 0.87, 0.382], ["O", "2a", 0.1437, 0.4235, 0.191], ["O", "2a", 0.3536, 0.7079, 0.8014], ["O", "2a", 0.4805, 0.2564, 0.616]], "relaxed_in": "r²SCAN", "starting_structure": "a calculated one from the Alexandria database", "slab": {"atoms": 72, "thickness_A": 15.6, "surface_cell": {"a": 4.9, "b": 11.51, "gamma": 90.0}}}, "values": {"surface_energy_J_per_m2": 1.2, "work_function_eV": null, "tensile_surface_stress_averaged_over_directions_N_per_m": 1.8, "outer_atoms_move_out_from_slab_middle_A": {"O": -0.54}, "moment_within_spheres_of_topmost_atoms_μB": {"O": 0.01, "Ir": 0.11}, "their_moment_within_spheres_in_the_crystal_μB": {"O": 0.1, "Ir": 0.82}}, "ground_state": {"method": "r²SCAN", "program": "dft", "energy_above_hull_meV_per_atom": 55, "magnetic_order": "antiferromagnetic"}, "notes_on_the_results": {"notes": ["The crystal has next to no gap, but the slab has one of 0.26 eV, and its Fermi level is taken at the middle of that. So its levels are unreliable, and aren't given as values.", "The remaining notes are on the crystal's structure and ground state.", "The crystal's relaxation began in space group P2_1/c with 12 atoms in the primitive cell, and didn't keep that symmetry.", "The pattern of the opposed spins is in doubt, since the order that was lowest in rougher runs seems to lack a change of structure by which the ground state gained.", "Spin–orbit coupling takes the ground state's density of states at the Fermi level from 0.14 to 0.09 per eV per atom."]}, "run_times": {"this_property": ["The learned potential PET-OMat, first guess at the structure, which DFT may not use (24 atoms): 15 s on 4 vCPUs (AMD EPYC).", "The learned potential PET-OMat, screening and relaxations of candidate slabs, 4 runs: from 2.5 min (at most 96 atoms, 1 face) to 8.8 min (at most 96 atoms, 10 faces) on 16 vCPUs (AMD EPYC), summing to 24 min.", "r²SCAN relaxation in a fixed cell, 4 runs (spin-polarised, cell with vacuum): from 2.8 min (48 atoms, 32 k-points, 5 steps) to 22 min (72 atoms, 32 k-points, 16 steps) on 16 vCPUs (AMD EPYC), summing to 47 min.", "r²SCAN single point, 7 runs (spin-polarised): from 3.1 min (24 atoms, 780 k-points) to 11 min (96 atoms, 40 k-points, cell with vacuum) on 16 vCPUs (AMD EPYC), summing to 44 min.", "r²SCAN single point with band energies (72 atoms, 60 k-points, bands at 22 k-points, spin-polarised, cell with vacuum): 7.7 min on 16 vCPUs (AMD EPYC).", "Together these used 32 vCPU-hours.", "These runs were for 4 cuts of its faces together."]}}